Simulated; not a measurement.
{"formula": "Sc6C2O2N", "space_group": "C2/m", "property": "electric field gradients and quadrupole couplings", "method": {"name": "r²SCAN", "program": "dft", "known_error": "In our tests on 74 crystals, 83 quadrupole couplings of various elements lay typically 10% from the measured ones, and within 25% four times in five, though small ones can be far off."}, "notes": ["The gradients are for atoms at rest. Vzz is the tensor's principal value of largest size. A coupling is the size of eQVzz/h, for the isotope's tabulated quadrupole moment Q (Stone, IAEA, INDC(NDS)-0833, 2021). A site's number counts its element's sites in the structure's order."], "caution": "Some of these results are doubtful; see the notes after them.", "values": {"sites": {"Sc1": {"Vzz_1e21_V_per_m2": 1.52, "asymmetry": 0.51, "Vzz_axis": "at 32° to its shortest bond (to N)", "isotope": "45Sc", "quadrupole_coupling_size_MHz": 8.11, "highest_NQR_line_MHz": 1.69}, "Sc2": {"Vzz_1e21_V_per_m2": 1.58, "asymmetry": 0.72, "Vzz_axis": "along its bonds to N and O", "isotope": "45Sc", "quadrupole_coupling_size_MHz": 8.42, "highest_NQR_line_MHz": 1.71}, "C": {"Vzz_1e21_V_per_m2": 0.51, "asymmetry": 0.19}, "O": {"Vzz_1e21_V_per_m2": -1.03, "asymmetry": 0.26, "isotope": "17O", "quadrupole_coupling_size_MHz": 0.639, "highest_NQR_line_MHz": 0.189}, "N": {"Vzz_1e21_V_per_m2": 1.15, "asymmetry": 0.84, "isotope": "14N", "quadrupole_coupling_size_MHz": 0.566, "highest_NQR_line_MHz": 0.544}}}, "structure": {"cell": {"a": 5.62, "b": 9.694, "c": 5.57, "beta": 109.65}, "sites": [["Sc", "4i", 0.2426, 0, 0.7683], ["Sc", "8j", 0.2417, 0.1717, 0.2404], ["C", "4g", 0, 0.3335, 0], ["O", "4h", 0, 0.1663, 0.5], ["N", "2a", 0, 0, 0]], "relaxed_in": "r²SCAN", "starting_structure": "a calculated one from the Alexandria database"}, "ground_state": {"method": "r²SCAN", "program": "dft", "energy_above_hull_meV_per_atom": 1, "magnetic_order": "none"}, "notes_on_the_results": {"notes": ["At C, O and N, a coarser mesh of k-points may change the gradient by up to a quarter, or by 0.04 × 10²¹ V/m² where it is small.", "Where the asymmetry is near 1, Vzz's sign and axis say little."]}, "run_times": {"this_property": ["r²SCAN single point with electric field gradients, 2 runs (11 atoms): 9 s (600 k-points) and 17 s (1,584 k-points) on 16 vCPUs (AMD EPYC)."]}}